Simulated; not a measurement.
{"formula": "LuNiGe", "space_group": "Pnma", "property": "optical response and colour of a metal", "method": {"name": "r²SCAN", "program": "dft", "known_error": "In our tests on 21 metals, its reflectance near 633 nm missed the measured one by 4 percentage points in the median, but by 19 to 28 in copper, TiN and AuAl₂, and in an earlier test by 38 in VN."}, "notes": ["The spectrum is that of independent particles, without local fields or spin–orbit coupling. The free electrons' damping isn't calculated, but taken as 0.1 eV. The transitions between bands are smeared by 0.1 eV, and their lifetimes, which would smooth peaks and dips, are left out.", "A reflectance is a flat surface's at normal incidence, and the colour is that of its mirror reflection in daylight. They and ε are means over polarisations. The film is free-standing and has that mean ε, and the sunlight is AM1.5G. The sphere is far smaller than the wavelength, and a value for a range is a mean over photon energy.", "The lowest plasmon is taken as the first energy at which ε₁ rises through zero with an ε₂ under 2, or under 5 if that zero is sharp. The strongest peak of energy loss can lie far higher. Over 8 eV ε₁ often grazes zero, so the plasmon can be many eV wide, and another zero could have counted. Its energy hasn't been tested against measurement."], "caution": "The crystal's structure or ground state is in some doubt; see the notes after the results.", "values": {"unscreened_plasma_energy_of_free_electrons_eV": 3.81, "least_unscreened_plasma_energy_over_polarisations_eV": 3.29, "polarisation_of_plasmon_and_onset": "along b", "lowest_plasmon_eV": 16.59, "interband_onset_eV": null, "reflectance_percent": {"450 nm": 41, "550 nm": 47, "633 nm": 50, "650 nm": 51}, "permittivity_at_633_nm": {"ε1": 3.1, "ε2": 18}, "interband_ε2": {"0.5 eV": 41, "0.75 eV": 18, "1 eV": 14, "1.25 eV": 17, "1.5 eV": 16, "2 eV": 17, "3 eV": 12, "5 eV": 9.1}, "colour_CIELAB": {"L*": 74, "a*": 2, "b*": 6, "C*": 7}, "sunlight_absorbed_by_an_opaque_piece_percent": 50, "daylight_through_a_10_nm_film_percent": 30, "width_of_hyperbolic_range_eV": 0.0, "absorption_of_a_small_sphere_in_water_um2_per_um3": {"400 to 700 nm": 16, "700 to 1350 nm": 7.1}, "mean_interband_ε2_from_800_to_2500_nm": 19}, "structure": {"cell": {"a": 6.711, "b": 4.143, "c": 7.164}, "sites": [["Lu", "4c", 0.0065, 0.25, 0.2066], ["Ni", "4c", 0.3093, 0.25, 0.9197], ["Ge", "4c", 0.1998, 0.25, 0.5903]], "relaxed_in": "r²SCAN", "starting_structure": "a calculated one from the Materials Project"}, "ground_state": {"method": "r²SCAN", "program": "dft", "energy_above_hull_meV_per_atom": 0, "magnetic_order": "none"}, "notes_on_the_results": {"notes": ["The free electrons' plasma energy is 3.81 eV (3.4 along a, 4.6 along b and 3.3 along c). The plasmon is given for light polarised along b, where the crystal conducts best. That polarisation's ε₁ first rises through zero at 1.28 eV, but with an ε₂ of 9.9 that is too damped to count as a plasmon. The lowest zero that is sharp, or has little loss, is the plasmon at 16.59 eV.", "Up to 8 eV, the mean ε₂ of the transitions between bands has a local peak of 18 at 1.8 eV. For light polarised along b, the ε₂ of the transitions between bands is already over 1 at 0.3 eV, the lowest energy that is looked at, so no onset is given. A clear window, in which it stays under 1 just above the plasmon, is looked for only where the plasmon lies under 5 eV.", "At 633 nm, by axis, ε is −4.4 + 18i along a, 3.7 + 14i along b and 10 + 21i along c. Depending on the polarisation, it reflects 57% along a, 45% along b and 49% along c, a contrast of 13 points by the unrounded values.", "Between 0.5 and 5 eV, a small sphere of it in water absorbs with its most prominent peak at 1.29 eV, where its cross-section for each volume is 8.4 μm² per μm³ and ε is 0.19 + 9.9i for the polarisation that absorbs most. By 5 eV that cross-section has risen further, to 50. The sphere's plasmon needs ε₁ near −3.5 and a small ε₂.", "From 4.73 eV to 6.03 eV, ε₁ is negative for one polarisation and positive for another, and that is the widest of several such stretches. But to count as hyperbolic it has to be larger in size than ε₂ in both, and no such range is 0.05 eV wide. Within that stretch it comes nearest at 5.80 eV, where ε is −0.27 + 7.3i along a, 0.53 + 8.8i along b and −0.44 + 7.8i along c.", "The remaining notes are on the crystal's structure and ground state.", "Learned potentials relaxed some other structures of this formula and put them higher, and DFT didn't calculate them, so one may still be lower."]}, "run_times": {"this_property": ["r²SCAN single point with independent-particle optics (12 atoms, 320 k-points, 160-point k-mesh for the optics, 216 bands, k·p interpolation between the k-points): 3.3 min on 4 vCPUs (AMD EPYC)."]}}